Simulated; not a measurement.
{"formula": "NH4Sn(HPO4)F", "space_group": "Pnma", "property": "spin–orbit splittings at the band edges", "method": {"name": "r²SCAN with spin–orbit coupling", "program": "dft", "known_error": "In our tests on 11 semiconductors with no atom heavier than tellurium, r²SCAN's split-off energies were typically 5% under the measured ones (in Carrier and Wei, arXiv:cond-mat/0403409), while its gaps are usually too narrow, and its spin splittings have had only one test against measurement (Sakano et al., arXiv:1205.3005)."}, "notes": ["The bands, and so the gap, were made self-consistent with spin–orbit coupling, with no atom moved.", "The crystal has an inversion, which with time reversal keeps every level twofold, so no band's spins are split.", "Coordinates of k are in the reciprocal axes of the conventional cell.", "The remaining notes are on the crystal's structure and ground state.", "The gap in r²SCAN+rVV10 is typically 20 to 30% too narrow, by our tests."], "values": {"r²SCAN_gap_without_the_coupling_eV": 3.13, "r²SCAN_gap_with_the_coupling_eV": 3.12, "valence_top_at": "zone-boundary point k = (0, 0.5, 0)", "conduction_bottom_at": "Γ", "valence_spin_splitting_meV": 0, "valence_spin_splitting_coefficient_α_eV_Å": 0, "conduction_spin_splitting_meV": 0, "conduction_spin_splitting_coefficient_α_eV_Å": 0}, "structure": {"cell": {"a": 6.648, "b": 5.277, "c": 14.779}, "sites": [["N", "4c", 0.2024, 0.25, 0.0011], ["H", "4c", 0.0689, 0.25, 0.0365], ["H", "4c", 0.3202, 0.25, 0.0458], ["H", "4c", 0.4541, 0.25, 0.6685], ["H", "8d", 0.2116, 0.0903, 0.9619], ["Sn", "4c", 0.1491, 0.25, 0.2993], ["P", "4c", 0.1246, 0.25, 0.6617], ["O", "4c", 0.1377, 0.25, 0.7646], ["O", "4c", 0.3444, 0.25, 0.6211], ["O", "8d", 0.0186, 0.014, 0.6233], ["F", "4c", 0.3354, 0.25, 0.4105]], "relaxed_in": "r²SCAN+rVV10", "starting_structure": "a measured one from the Crystallography Open Database"}, "ground_state": {"method": "r²SCAN+rVV10", "program": "dft", "energy_above_hull_meV_per_atom": 0, "magnetic_order": "none"}, "notes_on_the_results": {"notes": ["Without the coupling, neither edge is a threefold level that lies clear of the other bands, so no split-off energy is given."]}, "run_times": {"this_property": ["r²SCAN single point (52 atoms, 24 k-points): 23 s on 4 vCPUs (AMD EPYC).", "r²SCAN single point (52 atoms, 80 k-points): 13 s on 16 vCPUs (AMD EPYC).", "r²SCAN single point with band energies, 2 runs (52 atoms, 24 k-points): 11 s (bands at 8 k-points) and 17 s (bands at 48 k-points) on 16 vCPUs (AMD EPYC).", "r²SCAN+SOC single point with band energies (52 atoms, 24 k-points, with a search for the band edges over many further k-points): 35 s on 16 vCPUs (AMD EPYC).", "Together these used 22 vCPU-minutes."]}}